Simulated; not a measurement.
{"formula": "Ga2ZrI6", "space_group": "R-3", "property": "refractive index and optical absorption", "method": {"name": "r²SCAN+rVV10 by independent particles, moved to HSE06's gap, without excitons, local fields, phonons or spin–orbit coupling", "program": "dft", "known_error": "In our tests on 54 crystals with direct gaps over 1.2 eV, it missed the refractive index measured below the gap by 3% on average, while Abbe numbers were about a quarter too high, and absorption near the edge was often only half the measured."}, "notes": ["Local fields would lower the index and the absorption most for light polarised perpendicular to its layers. In our tests on four layered semiconductors, that index less the one within the layers was 0.2 to 0.6 too high, so a large birefringence may be half the real one, and a small one many times too small or of the wrong sign. If p, d or f levels of I form a band edge, spin–orbit coupling mixes them, which can shrink the spread between polarisations.", "The onsets share the error of HSE06's gap. In our tests on 31 oxides and halides of Zn, Cd, Ga, In, Ge, Sn or Sb, HSE06's gap was nearly always narrower than the measured one, by 0.55 eV on average.", "The remaining notes are on the crystal's structure and ground state.", "The gap of a halide in r²SCAN+rVV10 is typically 25 to 35% too narrow, by our tests."], "values": {"refractive_index_at_long_wavelengths": 2.69, "electronic_permittivity": 7.28, "refractive_index_at_589_nm": 3.13, "refractive_index_at_589_nm_by_polarisation": {"across c": 3.39, "along c": 2.6}, "birefringence_at_long_wavelengths": 0.468, "birefringence_at_589_nm": 0.786, "abbe_number": null, "onset_of_direct_absorption_at_1_per_μm_eV": 1.73, "onset_above_band_gap_eV": 0.06, "onset_of_direct_absorption_at_10_per_μm_eV": 1.85, "direct_absorption_at_589_nm_per_μm": 38, "efficiency_of_an_ideal_solar_cell_0.5_μm_thick_by_direct_absorption_percent": 27.3}, "structure": {"cell": {"a": 7.708, "c": 19.737}, "sites": [["Ga", "6c", 0, 0, 0.3272], ["Zr", "3a", 0, 0, 0], ["I", "18f", -0.0179, 0.2943, 0.9157]], "relaxed_in": "r²SCAN+rVV10", "starting_structure": "a calculated one, made by putting other elements into a structure from the Materials Project or the Crystallography Open Database and relaxing it with the learned potential PET-OMat"}, "ground_state": {"method": "r²SCAN+rVV10", "program": "dft", "energy_above_hull_meV_per_atom": 12, "magnetic_order": "none"}, "notes_on_the_results": {"notes": ["Every transition is moved up by 0.42 eV, which makes the least direct gap 1.70 eV, as in HSE06. The band gap in HSE06 is 1.67 eV, and without phonons nothing is absorbed between the two.", "The transition across r²SCAN+rVV10's least direct gap, at Γ, is allowed: its Kane energy 2|p|²/m is 1.33 eV, as a mean over polarisations (2.0 across c and 0.00 along c). That is summed over the 2 transitions within about 0.03 eV of the lowest.", "Some polarisation reaches 1 per μm at 1.72 eV, and at 2.27 eV all of them do, a spread of 0.55 eV. By axis, it is first reached at 1.72 eV across c and 2.27 eV along c.", "Up to 9 eV, the mean ε₂, smoothed by 0.1 eV, has peaks of 11 at 2.1 eV, 3.9 at 3.6 eV, 10 at 5.6 eV and 3.5 at 9.0 eV.", "Light of 589 nm lies above the direct gap, so the index there is the real part of a complex one, which we haven't tested and which can change fast with the wavelength. The mean index doesn't rise from 656 nm to 486, where it is 4.00 and 2.03, so it has no Abbe number.", "The mean indices, the absorption, its onsets and the efficiency are from n and k averaged over the three principal polarisations, whose permittivities are the eigenvalues of the complex tensor. The electronic permittivity is the mean of those eigenvalues in the static limit, and so needn't be the mean index squared. At 589 nm the three polarisations have indices of 2.60, 3.39 and 3.39, and coefficients 4πk/λ of 0.84, 56 and 56 per μm. Where the polarisations differ much, a real film or powder can be far from their mean, depending on its grains' size and orientation.", "Sunlight (AM1.5G) offers 23.4 mA/cm² above the band gap of 1.67 eV, of which a film 500 nm thick on a mirror, with no reflection at its front, absorbs 21.7. With only the radiative loss of a perfect absorber with that gap, a film's efficiency would be 27.3%."]}, "run_times": {"this_property": ["HSE06 single point with band energies (9 atoms, 4×4×4 k-mesh, bands at 3 k-points): 41 s on 16 vCPUs (Intel Xeon).", "r²SCAN+rVV10 single point with independent-particle optics (9 atoms, 4×4×4 k-mesh, 133 bands, k·p interpolation between the k-points): 71 s on 4 vCPUs (Intel Xeon).", "r²SCAN+rVV10 single point with independent-particle optics (9 atoms, 4×4×4 k-mesh, 1 k-point for the optics, 21 empty bands): 51 s on 4 vCPUs (Intel Xeon).", "Together these used 19 vCPU-minutes."]}}